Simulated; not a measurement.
{"formula": "C22H22N4", "space_group": "P-1", "property": "band gap", "method": {"name": "HSE06, without phonons or spin–orbit coupling, but for the values that name the coupling", "program": "dft", "known_error": "In our tests on crystals of molecules or rare-gas atoms, HSE06's gap was 2 to 4.6 eV narrower than our G₀W₀'s and 3.8 narrower than one measured band gap, though 0.3 above one edge of absorption."}, "notes": ["Coordinates of k are in the reciprocal axes of the conventional cell."], "structure": {"cell": {"a": 6.306, "b": 7.241, "c": 9.925, "alpha": 75.99, "beta": 78.61, "gamma": 73.13}, "sites": [["C", "2i", 0.0181, 0.4878, 0.2035], ["C", "2i", 0.0205, 0.799, 0.4405], ["C", "2i", 0.0864, 0.6799, 0.5776], ["C", "2i", 0.1148, 0.9496, 0.2085], ["C", "2i", 0.1972, 0.4592, 0.8315], ["C", "2i", 0.2222, 0.1408, 0.5757], ["C", "2i", 0.3076, 0.6341, 0.6037], ["C", "2i", 0.3152, 0.9734, 0.1016], ["C", "2i", 0.3638, 0.5229, 0.7322], ["C", "2i", 0.3565, 0.9008, 0.9784], ["C", "2i", 0.4614, 0.073, 0.1223], ["H", "2i", 0.0063, 0.0963, 0.2189], ["H", "2i", 0.0144, 0.8773, 0.1701], ["H", "2i", 0.153, 0.5341, 0.1286], ["H", "2i", 0.2341, 0.3679, 0.9323], ["H", "2i", 0.2668, -0.0088, 0.6361], ["H", "2i", 0.2598, 0.2358, 0.6336], ["H", "2i", 0.2446, 0.8221, 0.961], ["H", "2i", 0.3252, 0.1503, 0.474], ["H", "2i", 0.4302, 0.6858, 0.5222], ["H", "2i", 0.4298, 0.1318, 0.2172], ["H", "2i", 0.4646, 0.5156, 0.2473], ["N", "2i", 0.0746, 0.3803, 0.3267], ["N", "2i", 0.1774, 0.8413, 0.3446]], "relaxed_in": "r²SCAN+rVV10", "starting_structure": "a measured one from the Crystallography Open Database"}, "values": {"band_gap_eV": 4.27, "gap_type": "indirect", "valence_top_at": "zone-boundary point k = (0.5, 0.5, 0)", "conduction_bottom_at": "zone-boundary point k = (0, 0, 0.5)", "least_direct_gap_eV": 4.3, "least_direct_gap_at": "zone-boundary point k = (0, 0, 0.5)", "band_gap_with_spin_orbit_eV": 4.27}, "ground_state": {"method": "r²SCAN+rVV10", "program": "dft", "energy_above_hull_meV_per_atom": 187, "band_gap_eV": 3.31, "magnetic_order": "none"}, "notes_on_the_results": {"notes": ["Spin–orbit coupling doesn't change the gap in r²SCAN on this structure, and so is taken not to change HSE06's."]}, "run_times": {"this_property": ["HSE06 single point with band energies (48 atoms, 18 k-points, bands at 6 k-points): 26 s on 16 vCPUs (AMD EPYC).", "r²SCAN single point, 2 runs (48 atoms): 7 s (24 k-points) and 14 s (100 k-points) on 16 vCPUs (AMD EPYC).", "r²SCAN single point with band energies, 2 runs (48 atoms, 24 k-points): 6 s (bands at 7 k-points) and 14 s (bands at 116 k-points) on 16 vCPUs (AMD EPYC).", "r²SCAN+SOC single point with band energies (48 atoms, 24 k-points, with a search for the band edges over many further k-points): 22 s on 16 vCPUs (AMD EPYC).", "Together these used 24 vCPU-minutes.", "Of these, the runs added for a study of the band edges with spin–orbit coupling (methods run: r²SCAN, r²SCAN+SOC) used 17 vCPU-minutes.", "A calculation may also rest on runs that weren't added for it."]}}